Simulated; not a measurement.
{"property": "adsorption energy", "adsorbate": "NH2", "adsorbate_name": "amino radical", "adsorbate_formula": "H2N", "surface": "TiN(111), with a full layer of O in the places of the next N", "series": ["Adsorption of NHx on TiN(111), with a full layer of O in the places of the next N, changing the number of H", "Adsorption of the radicals CH3, NH2, OH and F on TiN(111), with a full layer of O in the places of the next N, changing the element", "Adsorption of NH2 on TiN(111), changing how the surface is ended"], "definition": "The energy of the slab with one adsorbate, less those of the relaxed clean slab and the free adsorbate, so that a negative one means binding. It has no zero-point, thermal or spin–orbit term.", "method": "Plane-wave PAW DFT, with a dipole correction and Gaussian smearing of 0.2 eV, extrapolated to none. r²SCAN+rVV10 relaxed the slabs at a cutoff of 570 eV with a shifted 2×2 mesh, and their energies are single points with a shifted 3×3 mesh. rev-vdW-DF2, vdW-DF2 and RPBE each relaxed the lowest structure and its references again, with no search of its own (so a looser form may be lower in it) and with the slab scaled to its own lattice, at 510 eV (570 for vdW-DF2). The free adsorbate is in a box, at Γ with 0.01 eV of smearing. The DFT code's cutoffs are the middle of a smooth edge, and its single points have its search for lower electronic states. The slab's runs have no spin, and that with the adsorbate was tested for a magnetic state.", "slab": "The slab was cut from the bulk crystal, with 7 atomic layers, of which 4 are Ti. The lowest 3 are held at the bulk's places. A held layer of O covers its back. Its cell has 48 Ti, 36 N and 24 O, and one adsorbate on one side, which is 1.08 per nm².", "search": "The learned potential PET-MAD with D3 and another learned potential proposed poses from 208 starts and 24 further moves. DFT took a few steps in 9 trials, and went on to relax 4. The search was for the whole molecule, and didn't look for its reactions, whose products may lie much lower. Starts were put in contact, so a barrier may lie between the gas and a structure here.", "known_errors": "This sort of face wasn't checked against measurements. On others r²SCAN+rVV10 mostly bound small adsorbates too strongly, with mean errors of 23% for atoms, radicals and CO on bare metals, 31% for other molecules there and 41% on bare conducting compounds. Against the RPA on its own structures, on Cu, Ru, Mo and TiN, r²SCAN+rVV10 bound molecules more strongly by 0.42 eV on average (44%, in 38 cases), and atoms and radicals by 0.45 eV (12%, in 17). rev-vdW-DF2 did so by 21% and 13%. In 70 random cases, two searches that were at least as thorough as this one differed by over 0.05 eV in five (by up to 1.2 eV, or about 50%), and in a sixth only one of them found a minimum with the molecule whole. So a lower structure is missed in a few per cent or more. In 25 cases, 1.3 to 2 times the area moved the energy by 0.02 eV on average (1%), and 0.19 at most. On ten metallic faces two more held layers moved CO's and O's energies by 0.06 eV on average (2%), and by 0.13 at most.", "notes": ["The full, ordered layer is an idealised ending."], "adsorption_energy_eV": {"r²SCAN+rVV10": -2.83, "rev-vdW-DF2": -2.83, "vdW-DF2": -3.37, "RPBE": -2.74}, "agreement": "The 4 functionals agree on the sign. They span 0.63 eV, or 22% of r²SCAN+rVV10's value.", "in_r²SCAN+rVV10": {"geometry": {"about": "A bond here is a distance within 0.4 Å of the sum of two covalent radii, or 0.3 Å with H.", "binding": "Its N is bonded to 1 Ti of the surface. Within the slab 3 Ti–N bonds opened.", "bonds_to_the_surface": {"adsorbate N (which had bonds to 2 H) to surface Ti (which had 3 N and 3 O among its neighbours)": {"ang": [1.87], "bond_index_ICOBI": [1.18]}}, "height_of_its_lowest_N_over_the_outermost_O_ang": 2.57, "its_most_changed_bonds_free_and_adsorbed_ang": {"N–H": [[1.026, 1.012], [1.026, 1.012]]}, "angles_free_and_adsorbed_deg": {"at its bonded N": [[102.8], [110.7]]}, "largest_move_in_the_slab_but_for_H_ang": {"Ti": 1.66}, "shortest_distance_to_its_periodic_images_ang": 8.8}, "parts_of_the_energy_eV": {"straining_the_slab": 1.66, "straining_the_adsorbate": 0.05, "joining_the_two_in_those_shapes": -4.54}, "rVV10's_term_within_the_whole_eV": 0.01, "bader_charges_e": {"net_on_the_adsorbate's_atoms": -0.44, "at_its_closest_bonds_before_and_after": {"adsorbate N (which had bonds to 2 H)": [-0.67, -1.25], "surface Ti (which had 3 N and 3 O among its neighbours)": [2.09, 2.23]}}, "dipole_of_the_free_adsorbate_debye": 1.77, "work_function_clean_and_covered_eV": [5.64, 4.57], "d_band_centre_of_the_clean_site_from_the_fermi_level_eV": {"Ti": 0.69}, "moments_muB": {"free_adsorbate": 1.0, "clean_slab": 0.0, "slab_with_the_adsorbate": 0.0, "of_which_on_the_adsorbate_by_hirshfeld": 0.0}, "vibrations": {"about": "Harmonic and unscaled. The slab is fixed but for atoms bonded to the adsorbate (unless 6.5 or more times as heavy as their partner), so some modes are partly the slab's. The zero-point change is with all of it fixed. The adsorbed list has only modes with over 12% of their kinetic energy on the adsorbate. Modes against the surface are rough, and those under 100 cm⁻¹ aren't listed.", "free_per_cm": [3455, 3361, 1531], "adsorbed_per_cm": [3622, 3515, 1505, 728, 530, 390, 384, 360, 227, 149, 121], "change_of_zero_point_energy_on_adsorption_eV": 0.13}, "structure": {"about": "In Å, from the slab's nearest atom, with z along the outward normal.", "cell_ang": [[10.347, 0.0, 0.0], [-5.174, 8.961, 0.0], [0.0, 0.0, 26.0]], "adsorbate": ["N 0.00 0.04 1.87", "H -0.63 0.59 2.43", "H 0.63 -0.49 2.45"], "nearest_atoms_of_the_slab": ["Ti 0.00 0.00 0.00", "O -0.89 1.48 -0.59", "O 1.74 -0.04 -0.60", "O -0.87 -1.54 -0.62", "O 1.71 -3.02 -0.72", "O 1.72 2.95 -0.73", "O -3.45 -0.04 -0.72", "Ti 0.01 2.91 -1.74", "Ti 2.53 1.45 -1.74", "Ti -2.56 1.43 -1.74", "N 0.88 1.50 -2.94", "N -1.79 -0.03 -2.95", "N 0.89 -1.58 -2.95"]}}, "as_the_other_functionals_relaxed_it": {"rev-vdW-DF2": {"lattice_longer_by_percent": 0.1, "bond_from_its_N_to_Ti_ang": 1.88}, "vdW-DF2": {"lattice_longer_by_percent": 2.5, "bond_from_its_N_to_Ti_ang": 1.91}, "RPBE": {"lattice_longer_by_percent": 1.2, "bond_from_its_N_to_Ti_ang": 1.9}}, "orbital_levels_from_the_vacuum_eV": {"about": "An empty level within 1.2 eV of the vacuum is left out.", "r²SCAN+rVV10": {"free_adsorbate": {"highest_filled": -7.51, "lowest_empty": -3.56}}}, "runs_below": "They are those on the slab with its adsorbate, and any that ran out of memory. The references' had like inputs, and are left out with their warnings. The first steps were stopped after six on purpose, which the DFT code can call a failure.", "run_times": ["relaxations with a learned potential, and not DFT (111 atoms): 23 s on one shared H100.", "search for poses with the learned potential PET-MAD-S 1.6.0 and D3 (111 atoms): 733 s on 16 vCPUs (AMD EPYC).", "r²SCAN+rVV10 first steps from several poses in the DFT code, 3 runs (111 atoms): 215 to 1,038 s each on 8 vCPUs (AMD EPYC).", "r²SCAN+rVV10 relaxation, 4 runs (111 atoms): 97 to 370 s each on 8 vCPUs (AMD EPYC).", "r²SCAN+rVV10 forces at displaced structures, for vibrations, in the DFT code (111 atoms): 1,574 s on 8 vCPUs (AMD EPYC).", "r²SCAN+rVV10 single point (111 atoms): 1,092 s on 16 vCPUs (AMD EPYC).", "rev-vdW-DF2 relaxation (111 atoms): 248 s on 8 vCPUs (AMD EPYC).", "rev-vdW-DF2 single point (111 atoms): 113 s on 8 vCPUs (AMD EPYC).", "vdW-DF2 relaxation (111 atoms): 237 s on 8 vCPUs (AMD EPYC).", "vdW-DF2 single point (111 atoms): 183 s on 8 vCPUs (Intel Xeon).", "RPBE relaxation (111 atoms): 225 s on 8 vCPUs (AMD EPYC).", "RPBE single point (111 atoms): 137 s on 8 vCPUs (AMD EPYC)."]}